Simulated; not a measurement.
{"formula": "LiPaI6", "space_group": "C2", "property": "band gap", "method": {"name": "HSE06, without phonons or spin–orbit coupling, but for the values that name the coupling", "program": "dft", "known_error": "In our three tests on gaps that end in an empty f level, HSE06 without spin–orbit coupling lay 0 to 1.1 eV above the measured optical gap."}, "notes": ["The change that spin–orbit coupling makes to the gap is from HSE06 made self-consistent with it.", "Coordinates of k are in the reciprocal axes of the conventional cell.", "The remaining notes are on the crystal's structure and ground state.", "Few compounds of Pa have been made, so a missing competing phase is likelier than usual."], "caution": "The crystal's structure or ground state is in some doubt; see the notes after the results.", "values": {"band_gap_eV": 2.43, "gap_type": "indirect", "valence_top_at": "zone-boundary point k = (0, 1, 0)", "conduction_bottom_at": "zone-boundary point k = (0.5, 0.5, 0)", "least_direct_gap_eV": 2.46, "least_direct_gap_at": "zone-boundary point k = (0, 1, 0)", "band_gap_with_spin_orbit_eV": 2.17, "least_direct_gap_with_spin_orbit_eV": 2.21}, "structure": {"cell": {"a": 7.367, "b": 12.679, "c": 7.268, "beta": 109.24}, "sites": [["Li", "2a", 0, 0, 0], ["Pa", "2b", 0, 0.1475, 0.5], ["I", "4c", 0.2377, 0.9814, 0.7535], ["I", "4c", 0.2418, 0.3087, 0.7499], ["I", "4c", 0.2457, 0.6453, 0.7392]], "relaxed_in": "r²SCAN+rVV10", "starting_structure": "a guess, made by putting other elements into another crystal's structure, and relaxing or resizing it with learned potentials"}, "ground_state": {"method": "r²SCAN+rVV10", "program": "dft", "energy_above_hull_meV_per_atom": 0, "band_gap_eV": 1.45, "band_gap_with_spin_orbit_eV": 1.26, "magnetic_order": "none"}, "notes_on_the_results": {"notes": ["The remaining notes are on the crystal's structure and ground state.", "The crystal's relaxation moved far from the starting structure.", "The crystal's strongest bonds, judged by their lengths, formed chains before its relaxation, and now form a three-dimensional network."]}, "run_times": {"this_property": ["HSE06 single point with band energies, 2 runs (8 atoms, bands at 4 k-points): 85 s (18 k-points) and 4.0 min (60 k-points) on 16 vCPUs (Intel Xeon).", "HSE06+SOC single point with band energies (8 atoms, 18 k-points, bands at 4 k-points): 12 min on 16 vCPUs (AMD EPYC).", "Together these used 4.6 vCPU-hours."]}}